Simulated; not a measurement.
{"material": "amorphous Ge₁₂Te₅₁Se₃₇", "family": "selector and phase-change alloys", "design": {"base": "Te", "second": "Se", "second_percent": 37, "third": "Ge", "third_percent": 12, "fourth": null, "fourth_percent": 0}, "nominal_atomic_percent": {"Ge": 12.0, "Se": 37.0, "Te": 51.0}, "method": "One cell of this glass, which learned potentials quenched from the melt and DFT then relaxed. One cell's values scatter about the glass's. The melts were cooled under a load, which was chosen to bring six trial glasses near their measured densities. So fast a quench leaves more disorder than a real glass has, and the composition may really crystallise or unmix. VASP then calculated the cells in r²SCAN+rVV10 at one k-point, without spin. A cell counts as relaxed if no force is over 0.15 eV/Å. A learned potential proposes how the ions follow a strain or a field, and directions in which it slides are pinned. That can leave one cell's modulus a fifth too high. The moduli are Voigt's averages, an upper bound. Neighbours are counted within 0.4 Å of the sum of their covalent radii but not across four-membered rings, and their means are over the atoms. The mean bond length averages each kind of bond's median. The formation energy is from the elements' crystals and molecules, whose runs had their own cutoff and k-meshes, with no correction. The electrons' responses are plain r²SCAN's. The spectrum is of independent electrons on a finer mesh, with the empty bands raised by HSE06's shift. Tauc's line is fitted where α is 100,000 to 400,000 per cm. The index is at 1550 nm, from that spectrum alone. The index leaves out the defects' absorption, below the Tauc gap or under 0.25 eV in r²SCAN. A nearly gapless cell's index can be a fifth from the others'.", "check_against_measurements": {"summary": "Against measurements on chalcogenide films and glasses, this method's mean error, and its root-mean-square error in a change, were: density 3% low and 4% (32 cases, and 1 with no value); Young's modulus 14% low and 20% (32 cases); index 7% high and 11% (18 cases); dielectric constant κ 4% high and 24% (8 cases, and 2 with no value); Tauc gap 22% low and 29% (27 cases). Over amorphous materials of all sorts, they were 1% high and 2% for 50 bond lengths, and 1% high and 13% for 53 coordination numbers. Between like materials the Tauc gap did no better than predicting no change. There were too few cases to judge dielectric constant κ. No formation energy or thermal conductivity was compared.", "properties": {"density": {"bar": "met", "least_change_taken_as_resolved": "10%"}, "Young's modulus": {"bar": "missed, with an error in a change of 20%, against a bar of 13% and 44% for predicting no change", "least_change_taken_as_resolved": "22%"}, "refractive index": {"bar": "missed, with an error in a change of 11%, against a bar of 3.5% and 22% for predicting no change", "least_change_taken_as_resolved": "13%"}, "mean bond length": {"bar": "missed, with an error in a change of 2.7% among films, against a bar of 2% and 22% for predicting no change", "least_change_taken_as_resolved": "4%"}, "mean coordination number": {"bar": "missed, with an error in a change of 13% (15% among films), against a bar of 10% and 69% for predicting no change", "least_change_taken_as_resolved": "17%"}}, "failed": {"Tauc gap, between like materials": "an error in a change of 29%, against a bar of 9% and 24% for predicting no change"}}, "atoms_in_the_cell": {"Ge": 12, "Se": 37, "Te": 51}, "density_g_per_cm3": 5.075, "youngs_modulus_gpa": 16.815, "mean_coordination": 2.36, "mean_bond_length_angstrom": 2.598, "formation_energy_ev_per_atom": 0.006, "bulk_modulus_gpa": 13.842, "shear_modulus_gpa": 6.48, "failures": [], "structure_from_the_learned_potential": {"cubic_cell_side_angstrom": 14.963, "positions_angstrom": {"Ge": [[14.087, 13.502, 6.368], [12.505, 6.284, 3.815], [6.152, 5.248, 1.492], [0.411, 14.441, 13.043], [9.559, 7.906, 4.195], [9.661, 0.316, 1.263], [5.253, 14.765, 8.482], [12.379, 14.045, 3.386], [2.939, 5.041, 14.896], [7.854, 1.449, 13.156], [2.468, 11.91, 14.794], [0.801, 3.183, 13.638]], "Se": [[4.523, 4.429, 3.063], [8.154, 3.829, 1.431], [10.426, 6.336, 2.675], [1.978, 3.024, 0.747], [10.259, 13.37, 2.57], [1.612, 14.11, 0.135], [4.27, 1.507, 9.815], [13.287, 0.832, 2.074], [2.531, 7.02, 1.227], [4.014, 11.261, 1.488], [13.953, 7.934, 2.76], [7.913, 1.715, 10.815], [10.112, 6.914, 6.354], [0.577, 13.891, 4.516], [14.763, 14.671, 8.274], [1.887, 8.689, 10.568], [6.625, 7.536, 1.744], [0.623, 10.371, 14.95], [13.826, 11.086, 6.224], [12.034, 14.513, 5.676], [5.227, 4.911, 14.29], [1.877, 5.122, 12.763], [3.141, 1.343, 4.16], [1.184, 1.499, 12.01], [0.583, 12.692, 11.425], [13.084, 14.891, 13.428], [13.292, 4.124, 3.636], [5.572, 0.984, 13.834], [14.091, 12.411, 3.205], [7.027, 0.787, 7.17], [12.426, 7.256, 6.049], [9.623, 2.524, 5.11], [10.729, 10.006, 4.006], [9.589, 8.87, 14.418], [3.412, 11.737, 12.642], [3.647, 13.716, 7.073], [13.445, 3.547, 13.84]], "Te": [[2.242, 0.835, 6.467], [1.963, 8.419, 14.068], [13.393, 13.267, 10.069], [0.809, 4.327, 6.799], [8.342, 10.653, 0.844], [12.137, 9.584, 1.944], [4.421, 14.828, 11.863], [5.357, 6.971, 10.355], [3.899, 10.673, 5.34], [4.619, 9.315, 7.724], [3.978, 13.443, 2.915], [9.509, 12.271, 10.898], [14.277, 9.935, 8.444], [9.528, 14.478, 13.738], [11.932, 11.137, 11.893], [9.238, 5.531, 10.237], [2.67, 10.65, 9.175], [7.018, 8.217, 4.324], [8.104, 8.287, 10.491], [7.025, 4.473, 7.713], [7.939, 4.399, 4.831], [1.682, 9.217, 4.803], [8.747, 3.817, 13.903], [6.691, 13.413, 3.379], [12.257, 6.699, 9.815], [0.981, 5.345, 4.228], [12.725, 3.432, 7.264], [11.333, 6.674, 12.415], [10.329, 14.15, 9.031], [5.294, 9.869, 13.108], [13.279, 3.699, 9.966], [6.576, 4.351, 10.682], [8.584, 13.752, 6.714], [7.253, 0.9, 2.11], [8.485, 9.352, 7.045], [13.703, 7.657, 13.539], [5.527, 2.601, 4.619], [7.154, 11.863, 13.694], [4.281, 4.047, 7.156], [10.606, 2.715, 10.761], [13.703, 5.605, 0.425], [1.171, 6.906, 8.685], [3.287, 6.97, 4.622], [11.247, 2.316, 1.919], [12.429, 12.607, 14.313], [6.095, 12.953, 10.162], [3.167, 5.128, 9.596], [7.621, 7.731, 13.252], [10.058, 2.542, 7.741], [11.608, 9.489, 9.099], [6.697, 11.565, 7.455]]}}, "structure_relaxed_by_dft": {"cubic_cell_side_angstrom": 14.993, "positions_angstrom": {"Ge": [[14.017, 13.356, 6.416], [12.538, 6.276, 3.768], [6.16, 5.198, 1.584], [0.479, 14.492, 13.079], [9.522, 7.926, 4.152], [9.757, 0.226, 1.369], [5.368, 14.888, 8.504], [12.556, 13.991, 3.315], [3.018, 5.133, 14.944], [7.927, 1.639, 13.253], [2.532, 11.924, 14.742], [0.884, 3.193, 13.75]], "Se": [[4.495, 4.681, 3.231], [8.113, 3.759, 1.658], [10.405, 6.258, 2.729], [2.103, 3.115, 0.82], [10.451, 13.222, 2.498], [1.633, 14.097, 0.163], [4.308, 1.48, 9.93], [13.399, 0.731, 1.943], [2.594, 7.143, 1.173], [4.214, 11.176, 1.267], [13.942, 8.024, 2.781], [8.069, 1.983, 10.931], [10.067, 7.081, 6.373], [0.636, 13.294, 4.636], [14.819, 14.545, 8.285], [1.524, 8.923, 10.462], [6.593, 7.533, 1.714], [0.699, 10.385, 14.962], [12.956, 11.249, 6.662], [12.271, 14.744, 5.549], [5.321, 5.004, 14.369], [1.98, 5.095, 12.796], [2.968, 1.347, 4.098], [1.305, 1.529, 12.094], [0.63, 12.692, 11.493], [13.183, 14.986, 13.366], [13.492, 4.194, 3.452], [5.593, 1.375, 13.842], [14.083, 12.161, 3.193], [7.187, 0.801, 7.189], [12.416, 7.048, 6.079], [9.692, 2.595, 5.439], [10.722, 9.985, 3.893], [9.545, 8.829, 14.305], [3.463, 11.8, 12.598], [3.75, 13.871, 7.048], [13.557, 3.514, 14.042]], "Te": [[2.184, 0.812, 6.438], [1.842, 8.39, 13.944], [13.51, 13.172, 10.114], [0.527, 4.738, 6.552], [8.369, 10.642, 0.727], [12.04, 9.464, 1.778], [4.618, 14.91, 12.012], [4.738, 6.853, 10.567], [4.026, 10.913, 5.351], [4.541, 9.344, 7.781], [4.164, 13.095, 2.956], [9.485, 12.314, 10.964], [14.502, 9.938, 8.369], [9.536, 14.629, 13.796], [11.878, 11.237, 12.048], [8.987, 5.761, 10.155], [2.66, 10.797, 9.205], [6.927, 8.092, 4.187], [8.114, 8.372, 10.4], [6.849, 4.602, 7.722], [7.929, 4.358, 4.992], [1.693, 9.678, 4.662], [8.942, 3.852, 14.222], [6.885, 13.152, 3.425], [12.204, 6.571, 9.936], [1.08, 5.665, 3.959], [12.41, 3.395, 7.306], [11.28, 6.563, 12.527], [10.479, 13.957, 8.847], [5.32, 9.887, 13.037], [13.575, 3.244, 9.809], [6.396, 4.482, 10.764], [8.666, 13.717, 6.749], [7.391, 0.71, 2.396], [8.709, 9.524, 7.186], [13.718, 7.634, 13.453], [5.364, 2.581, 4.476], [7.238, 11.897, 13.579], [4.197, 3.933, 7.02], [11.032, 2.706, 10.944], [13.782, 5.661, 0.447], [1.022, 6.978, 8.248], [3.229, 7.35, 4.651], [11.333, 2.164, 2.2], [12.433, 12.778, 14.354], [6.138, 12.956, 10.101], [2.944, 5.116, 9.379], [7.534, 7.751, 13.13], [9.966, 2.62, 8.257], [11.907, 9.25, 9.278], [6.634, 11.481, 7.544]]}}, "run_times": ["melt and quench on a learned NEP in LAMMPS, and an anneal on PET-MAD-S 1.6, 6 runs (100 atoms): 850 to 1,045 s each on 4 vCPUs (AMD EPYC).", "r²SCAN+rVV10 relaxation in VASP, 6 runs (100 atoms): 892 to 3,422 s each on 16 vCPUs (AMD EPYC, Intel Xeon).", "r²SCAN response to a field in VASP, 2 runs (100 atoms): 3,042 to 6,112 s each on 16 vCPUs (AMD EPYC).", "r²SCAN+rVV10 force constants in VASP, 2 runs (100 atoms): 1,093 to 1,100 s each on 16 vCPUs (AMD EPYC).", "r²SCAN+rVV10 elastic constants in VASP, 6 runs (100 atoms): 1,254 to 2,064 s each on 16 vCPUs (AMD EPYC).", "HSE06 levels in VASP, 4 runs (100 atoms): 218 to 1,354 s each on 16 vCPUs (AMD EPYC, Intel Xeon).", "r²SCAN optical spectrum in VASP, 4 runs (100 atoms): 443 to 1,196 s each on 16 vCPUs (AMD EPYC, Intel Xeon).", "r²SCAN response to a field in VASP, with no result, 2 runs: 75 to 134 s each on 16 vCPUs (AMD EPYC, Intel Xeon)."]}